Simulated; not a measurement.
{"formula": "ZnSiSb2", "space_group": "I-42d", "property": "dielectric response", "method": {"name": "r²SCAN perturbation theory for the field, and r²SCAN+rVV10 finite displacements for the vibrations, at 0 K", "program": "dft", "known_error": "In our tests against measurements, in r²SCAN, electronic permittivities of main-group and closed-shell compounds were typically 4% too high (65 crystals), and static ones under 20 were 4% off (85, mostly measured at room temperature)."}, "notes": ["In our tests on crystals that have gaps under 1.5 eV and no Pb or Bi, the electronic permittivity was up to 40% off.", "The indices and the reflectance, at normal incidence, hold well below the gap and above the vibrations, and the polarisability is by Clausius and Mossotti's relation. A single permittivity is a mean over directions, and the single index and the reflectance follow from the mean electronic permittivity. The principal indices are listed lowest first, and the birefringence is their spread.", "Tensors have x along a and y in the plane of a and b, and a Born tensor is that of the atom at its site's listed position, with a row for each direction of the field.", "The listed frequencies are harmonic, at Γ and transverse, with each degenerate set given once. Stability away from Γ wasn't calculated.", "The static permittivity is for a cell that keeps its shape, so it leaves out any part from a piezoelectric strain.", "The values leave out spin–orbit coupling.", "The remaining notes are on the crystal's structure and ground state.", "Without spin–orbit coupling, a narrow gap in r²SCAN+rVV10 of a compound of Sb, Te, Hg or Tl can be too wide as well as too narrow.", "With spin–orbit coupling a gap in r²SCAN+rVV10 is usually too narrow, so it needn't be nearer the real one than the gap without."], "caution": "Some of these results are doubtful; see the notes after them.", "values": {"static_permittivity": 14.9, "electronic_permittivity": 14.2, "ionic_permittivity": 0.72, "refractive_index": 3.77, "principal_refractive_indices": [3.753, 3.753, 3.797], "birefringence": 0.044, "reflectance_below_the_gap": 0.337, "electronic_polarisability_Å3_per_formula_unit": 21.1, "static_permittivity_tensor": [[14.8, 0, 0], [0, 14.8, 0], [0, 0, 15.1]], "electronic_permittivity_tensor": [[14.1, 0, 0], [0, 14.1, 0], [0, 0, 14.4]], "born_charges_e": [{"site": "Zn", "mean": 1.51, "tensor": [[1.56, 0.04, 0], [-0.04, 1.56, 0], [0, 0, 1.4]]}, {"site": "Si", "mean": 0.88, "tensor": [[0.86, -0.05, 0], [0.05, 0.86, 0], [0, 0, 0.9]]}, {"site": "Sb", "mean": -1.19, "tensor": [[-1.16, 0, 0], [0, -1.26, -0.29], [0, -0.38, -1.15]]}], "infrared_active_frequencies_cm-1": [58, 88, 90, 180, 201, 206, 329, 330, 346], "permittivity_that_each_adds": [0.0, 0.01, 0.03, 0.17, 0.2, 0.15, 0.06, 0.0, 0.11], "other_optical_frequencies_cm-1": [89, 145, 145, 162, 196, 344], "highest_polar_longitudinal_frequency_cm-1": 348}, "structure": {"cell": {"a": 6.038, "c": 11.898}, "sites": [["Zn", "4a", 0, 0, 0], ["Si", "4b", 0, 0, 0.5], ["Sb", "8d", 0.2541, 0.25, 0.125]], "relaxed_in": "r²SCAN+rVV10", "starting_structure": "a calculated one from the Alexandria database"}, "ground_state": {"method": "r²SCAN+rVV10", "program": "dft", "energy_above_hull_meV_per_atom": 40, "magnetic_order": "none"}, "notes_on_the_results": {"notes": ["The least direct gap is only 1.03 eV in r²SCAN, whose gaps are usually too narrow, so the electronic permittivity and the figures that follow from it may be too large. In our tests r²SCAN's ε∞ was 7% above measurement in GaAs, but 29% in Cu₂O, whose band edge has d states.", "Of the 0.72 that the ions add to the mean permittivity, 0.20 comes from the vibration at 201 cm⁻¹ (kinetic energy 60% Zn and 40% Sb), 0.17 from that at 180 cm⁻¹ (77% Zn and 20% Sb) and 0.15 from that at 206 cm⁻¹ (53% Zn and 47% Sb). The polar vibrations' mean frequency, weighted by what each adds and taken over inverse squares, is 197 cm⁻¹. That leaves out those under 90 cm⁻¹, which together add only 0.01.", "The lowest optical vibration's kinetic energy is 63% Sb and 34% Zn, and the highest one's 86% Si and 14% Sb."]}, "run_times": {"this_property": ["r²SCAN+rVV10 finite-difference Γ-point phonons with their ground state (8 atoms, 5×5×5 k-mesh): 45 s on 16 vCPUs (AMD EPYC).", "r²SCAN DFPT permittivity and Born charges with their ground state (8 atoms, 5×5×5 k-mesh, 9×9×9 k-mesh for the density and further k-points of its own for the field's response): 1.9 min on 16 vCPUs (AMD EPYC).", "Together these used 43 vCPU-minutes."]}}